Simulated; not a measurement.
{"formula": "HfZnAl", "space_group": "P6_3/mmc", "property": "Bader charges", "method": {"name": "r²SCAN, with Bader's analysis of the density", "program": "our DFT code", "known_error": "In our tests on over 100 crystals, our DFT code's and VASP's mean charges of an element differed by 0.01 e in the median, and by about 0.3 e at most, in perchlorates, where our DFT code's match a calculation with all the electrons."}, "notes": ["A Bader charge is not an oxidation state: in a salt it's usually smaller, and in an alloy it also counts how the atoms share the space.", "Our own script averages the atoms' charges, and gives any maximum of the density on a bond between two like atoms of a non-metal or metalloid to those atoms.", "Electrons between the atoms, as in an electride, count as an atom's unless the density has a maximum there.", "The values leave out spin–orbit coupling."], "caution": "The crystal's structure or ground state is in some doubt; see the notes after the results.", "structure": {"cell": {"a": 4.319, "c": 6.273}, "sites": [["Hf", "2a", 0, 0, 0], ["Zn", "2c", "1/3", "2/3", 0.25], ["Al", "2d", "1/3", "2/3", 0.75]], "relaxed_in": "r²SCAN", "starting_structure": "a calculated one from the Alexandria database"}, "values": {"mean_charges_e": {"Hf": 1.15, "Zn": -1.51, "Al": 0.36}, "mean_basin_volumes_Å3": {"Hf": 16.1, "Zn": 20.5, "Al": 14.1}}, "ground_state": {"method": "r²SCAN", "program": "our DFT code", "energy_above_hull_meV_per_atom": 23, "magnetic_order": "none"}, "notes_on_the_results": {"notes": ["The remaining notes are on the crystal's structure and ground state.", "The crystal lies 23 meV per atom above another structure of this formula, one from the Materials Project in space group Imma."]}, "run_times": {"this_property": ["Our DFT code, r²SCAN single point with Bader charges (6 atoms, 1,152 k-points): 22 s on 4 vCPUs (AMD EPYC)."]}}